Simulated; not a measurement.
{"formula": "Ba3Al2SnSi", "space_group": "Imm2", "property": "surface energy and work function", "of": {"face": "(1 0 1)", "terminations": ["Ba, with Si at 0.79 Å beneath it as cut", "Al, with Al at 0.55 Å and Ba at 1.04 Å beneath it as cut"]}, "method": {"name": "r²SCAN on a slab", "program": "dft", "known_error": "In our r²SCAN tests, work functions were 0.2 eV too low on average and up to 0.7 (37 faces of 16 crystals), and five elements' mean surface energies within 21% of measurement; compounds' are untested."}, "notes": ["The surface stress is rough: in our test on one face of a metal, it went from 0.8 to 1.9 N/m with the mesh and the thickness.", "The cut breaks 12.9 Ba–Ba (4.24 to 4.46 Å), 11.0 Ba–Al (3.66 to 3.68 Å), 3.7 Ba–Si (3.57 Å), 3.7 Ba–Sn (3.59 Å), 1.8 Al–Si (2.60 Å) and 1.8 Al–Sn (2.72 Å) bonds per nm², for the two new faces together.", "The slab's two sides differ, so its energy and stress are their means, and any pair of numbers is in the order of the terminations.", "The slab is bare and stoichiometric. A learned potential (PET-OMat) chose its cut and starting positions, from which r²SCAN relaxed it, with its middle held. A reconstruction may have been missed, and no other thickness was tried.", "The values leave out spin–orbit coupling."], "structure": {"cell": {"a": 4.46, "b": 5.221, "c": 20.36}, "sites": [["Ba", "2a", 0, 0, 0], ["Ba", "2a", 0, 0, 0.367], ["Ba", "2b", 0, 0.5, 0.6773], ["Al", "2b", 0, 0.5, 0.1134], ["Al", "2b", 0, 0.5, 0.2396], ["Sn", "2a", 0, 0, 0.8161], ["Si", "2a", 0, 0, 0.5476]], "relaxed_in": "r²SCAN", "starting_structure": "a calculated one from the Open Quantum Materials Database", "slab": {"atoms": 28, "thickness_A": 17.4, "surface_cell": {"a": 5.22, "b": 10.74, "gamma": 104.1}}}, "values": {"mean_surface_energy_J_per_m2": 0.76, "work_function_eV": [2.06, 3.3], "mean_tensile_surface_stress_averaged_over_directions_N_per_m": 0.7, "outer_atoms_move_out_from_slab_middle_A": [{"Ba": -0.1}, {"Al": -0.45}]}, "ground_state": {"method": "r²SCAN", "program": "dft", "energy_above_hull_meV_per_atom": 23, "magnetic_order": "none"}, "notes_on_the_results": {"notes": ["Another cut of this face gives 0.78 J/m², as the mean of its two sides."]}, "run_times": {"this_property": ["The learned potential PET-OMat, first guess at the structure, which DFT may not use (7 atoms): 11 s on 4 vCPUs (AMD EPYC).", "The learned potential PET-OMat, screening and relaxations of candidate slabs, 3 runs (at most 112 atoms): from 49 s (1 face) to 2.4 min (13 faces) on 16 vCPUs (AMD EPYC), summing to 4.1 min.", "r²SCAN relaxation in a fixed cell, 5 runs (cell with vacuum): from 28 s (14 atoms, 63 k-points, 5 steps) to 2.4 min (28 atoms, 28 k-points, 6 steps) on 16 vCPUs, summing to 8.1 min.", "r²SCAN single point, 8 runs: from 28 s (7 atoms, 990 k-points) to 3.7 min (28 atoms, 66 k-points, cell with vacuum) on 16 vCPUs, summing to 12 min.", "Together these used 6.4 vCPU-hours.", "These runs were for 5 cuts of its faces together."]}}